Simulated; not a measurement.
{"formula": "Ba2ZnSb2", "space_group": "Cmc2_1", "property": "Mössbauer parameters", "of": {"nucleus": "121Sb"}, "method": {"name": "r²SCAN+rVV10", "program": "dft", "known_error": "In our tests its isomer shifts missed 16 measured ones by 0.5 mm/s on average, and its quadrupole couplings missed 83 measured ones of various elements, three of them Sb's, by 10% in the median."}, "notes": ["The parameters are for atoms at rest. Velocities are for the γ ray of 37.13 keV. The coupling is eQVzz, for the ground level's tabulated quadrupole moment Q of −543 mb (Stone, IAEA, INDC(NDS)-0833, 2021). A site's number counts its element's sites in the structure's order.", "The isomer shift is against InSb, from the density at the nucleus by a straight line that is fitted to the measured shifts of 16 sites. In our tests that line put InSb itself at +0.47 mm/s, and not at zero. How well it ranks similar crystals hasn't been tested.", "Spin–orbit coupling is left out, which can move the gradients at and beside Sb. In our tests it moved some heavy elements' by next to nothing, and Bi's in Bi₂Se₃ by over half.", "Where the asymmetry is near 1, the signs and Vzz's axis say little.", "The remaining notes are on the crystal's structure and ground state.", "Without spin–orbit coupling, a narrow gap in r²SCAN+rVV10 of a compound of Sb, Te, Hg or Tl can be too wide as well as too narrow.", "With spin–orbit coupling a gap in r²SCAN+rVV10 is usually too narrow, so it needn't be nearer the real one than the gap without."], "values": {"sites": {"Sb1": {"isomer_shift_mm_per_s": 0.87, "quadrupole_coupling_mm_per_s": 7.74, "Vzz_1e21_V_per_m2": -17.7, "asymmetry": 0.87, "Vzz_axis": "at 86° to its shortest bond (to Zn)"}, "Sb2": {"isomer_shift_mm_per_s": 0.79, "quadrupole_coupling_mm_per_s": 9.74, "Vzz_1e21_V_per_m2": -22.2, "asymmetry": 0.92, "Vzz_axis": "along a"}}, "mean_isomer_shift_mm_per_s": 0.83}, "structure": {"cell": {"a": 4.772, "b": 17.942, "c": 8.403}, "sites": [["Ba", "4a", 0, 0.0328, 0], ["Ba", "4a", 0, 0.2096, 0.3168], ["Zn", "4a", 0, 0.4134, 0.1423], ["Sb", "4a", 0, 0.1607, 0.7083], ["Sb", "4a", 0, 0.4373, 0.7944]], "relaxed_in": "r²SCAN+rVV10", "starting_structure": "a calculated one from the Alexandria database"}, "ground_state": {"method": "r²SCAN+rVV10", "program": "dft", "energy_above_hull_meV_per_atom": 61, "magnetic_order": "none"}, "notes_on_the_results": {"notes": ["By Löwdin's projections, Sb1's valence shell holds 1.60 s and 4.16 p electrons, of which the p orbital along the axis of Vzz holds 1.44 electrons, and the two across it 1.36 each on average; Sb2's valence shell holds 1.56 s and 4.04 p electrons, of which the p orbital along the axis of Vzz holds 1.39 electrons, and the two across it 1.32 each on average. These counts move charge from anions to cations, so they compare only between sites with like neighbours, and to about 0.03 electron. In our tests an imbalance of under 0.2 electron followed the gradient poorly. In a few test crystals an s electron was worth about −19 mm/s of shift, and a p electron +1.", "The remaining notes are on the crystal's structure and ground state.", "The crystal lies 61 meV per atom above another structure of this formula, a measured one (COD 4315626) in space group Ibam."]}, "run_times": {"this_property": ["r²SCAN+rVV10 single point with electric field gradients (10 atoms, 144 k-points): 40 s on 4 vCPUs (AMD EPYC).", "r²SCAN+rVV10 single point (10 atoms, 144 k-points): 56 s on 4 vCPUs (AMD EPYC).", "Together these used 6.4 vCPU-minutes."]}}